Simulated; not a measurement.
{"formula": "PuGeF6", "space_group": "Fm-3m", "property": "refractive index and optical absorption", "method": {"name": "r²SCAN by independent particles, moved to HSE06's gap, without excitons, local fields, phonons or spin–orbit coupling", "program": "dft", "known_error": "We have no test on magnets, and in our tests on 54 other crystals with direct gaps over 1.2 eV, it missed the refractive index measured below the gap by 3% on average."}, "notes": ["Spin–orbit coupling, which is left out, splits a partly filled f shell, and may change the gap and this spectrum markedly.", "The onsets share the error of HSE06's gap. We have no test on such magnets, and in our tests on four magnetic dioxides of actinides HSE06 missed the measured gap by 0.3 eV on average.", "The remaining notes are on the crystal's structure and ground state.", "A partly filled 5f shell has several states in r²SCAN, and a calculation can end in one that is up to 0.1 eV per atom above the lowest, with another gap and another ranking of the magnetic orders.", "r²SCAN puts the filled 5f levels of plutonium too high and the empty ones too low, so the real gap may be much wider than r²SCAN's, as it was by 1.5 to 2 eV in our tests of three dioxides.", "r²SCAN can choose the wrong magnetic order, or give one to a crystal that really has none."], "caution": "Some of these results are doubtful; see the notes after them.", "structure": {"cell": {"a": 8.74}, "sites": [["Pu", "4a", 0, 0, 0], ["Ge", "4b", 0.5, 0.5, 0.5], ["F", "24e", 0.2482, 0, 0]], "relaxed_in": "r²SCAN", "starting_structure": "a calculated one from the Alexandria database"}, "values": {"refractive_index_at_long_wavelengths": 1.66, "electronic_permittivity": 2.76, "refractive_index_at_589_nm": 1.76, "abbe_number": 6.4, "onset_of_direct_absorption_at_1_per_μm_eV": 2.8, "onset_above_band_gap_eV": 0.12, "onset_of_direct_absorption_at_10_per_μm_eV": 2.9, "direct_absorption_at_589_nm_per_μm": 0, "efficiency_of_an_ideal_solar_cell_0.5_μm_thick_by_direct_absorption_percent": 6.7}, "ground_state": {"method": "r²SCAN", "program": "dft", "energy_above_hull_meV_per_atom": 225, "magnetic_order": "antiferromagnetic"}, "notes_on_the_results": {"notes": ["Every transition is moved up by 1.66 eV, which makes the least direct gap 2.79 eV, as in HSE06. The band gap in HSE06 is 2.67 eV, and without phonons nothing is absorbed between the two.", "The transition across r²SCAN's least direct gap is forbidden or nearly so: its Kane energy 2|p|²/m is under 0.01 eV. No transition at that point up to 3.0 eV higher has a mean Kane energy of 1 eV.", "Some polarisation reaches 1 per μm at 2.79 eV, and at 3.12 eV all of them do, a spread of 0.33 eV.", "Up to 10 eV, the mean ε₂, smoothed by 0.1 eV, has 7 peaks, of which the lowest in energy and the most prominent are 3.0 at 3.7 eV, 2.9 at 4.2 eV, 1.0 at 5.4 eV and 3.1 at 8.7 eV.", "Sunlight (AM1.5G) offers 4.3 mA/cm² above the band gap of 2.67 eV, of which a film 500 nm thick on a mirror, with no reflection at its front, absorbs 3.1 by direct transitions. With only the radiative loss of a perfect absorber with that gap, a film's efficiency would be 6.7%. That is as uncertain as the absorption near the edge.", "The shift exceeds the gap that it corrects, so the strength of the absorption near the edge is uncertain. Where that absorption is strong, the index is uncertain too, even at long wavelengths. In a magnet one shift for all transitions is crude, and those within an ion's own shell, which colour many such crystals, are missing. Its magnetic order, with its orbitals, has less symmetry than the given structure, and so adds to any difference between polarisations. Domains, or warmth, would average that part out. With Pu, spin–orbit coupling could lower the edge by anything from almost nothing to about 1.2 eV, and no value from this spectrum is corrected for that. If p, d or f levels of Pu form a band edge, spin–orbit coupling mixes them, which can brighten a weak or forbidden transition, though not one that parity forbids, and can shrink the spread between polarisations. r²SCAN misplaces the f levels of Pu, so the transitions from or to them are unreliable.", "The order of its spins splits polarisations that the given structure makes alike, so the spread of the onsets is unsure, and the birefringence may owe something to that order.", "The remaining notes are on the crystal's structure and ground state.", "The ground state's moments on plutonium are the spins alone, without the orbital moments that spin–orbit coupling brings. The real moments on plutonium, and their order, may be quite different, or they may vanish.", "In its magnetic order, a distortion strains the crystal by up to 2.9% and shifts atoms by up to 0.02 Å, which is averaged out in the structure that is given."]}, "run_times": {"this_property": ["HSE06 single point with band energies, 2 runs (16 atoms, 25 k-points, bands at 4 k-points, spin-polarised): 4.0 to 8.2 min each on 16 vCPUs.", "PBEsol+U single point, 2 runs (16 atoms, 16 k-points, spin-polarised): 6 to 16 s each on 4 vCPUs.", "PBEsol+U search for the lowest filling of the orbitals (16 atoms, 16 k-points, spin-polarised, light settings): 49 s on 4 vCPUs (Intel Xeon).", "r²SCAN single point with independent-particle optics (16 atoms, 108 k-points, 88 empty bands, k·p interpolation between the k-points, spin-polarised): 56 min on 4 vCPUs (Intel Xeon).", "r²SCAN single point with independent-particle optics (16 atoms, 108 k-points, 1 k-point for the optics, 47 empty bands, spin-polarised): 38 s on 16 vCPUs (Intel Xeon).", "Together these used 7.2 vCPU-hours."]}}